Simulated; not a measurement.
{"series": "Metals at charge +4 in amorphous MgAl₂O₄", "what_changes": "the metal", "about": "These values are gathered from the members' own records, and the series may have further members that aren't given here. A pair of members is compared in the methods that have both. The methods disagree on it if two put it in opposite orders, each by more than any stated margin, and it's otherwise too close to tell if one is within that margin. Signs are counted likewise. A percentage is null where the mean size is within the margin. Agreement between methods doesn't show that they're right.", "quantities": [{"quantity": "the barrier to moving 10 Å from the lowest site, in eV", "methods_and_checks": ["Plane-wave PAW DFT, at Γ, as means over one to four periodic amorphous cells. The cells were quenched by a learned potential, or built by bond switching with an assumed chemistry and annealed by one, and then relaxed by DFT. r²SCAN found the structures. The other methods are single points at its lowest sites and its one or two highest tops, and may themselves prefer others. DD-PBE0 is PBE0 with 1/ε∞ of exact exchange. The guest is one added atom, and a charge is the whole cell's. The barriers missed their check, as singly charged ions' barriers in SiO₂ and As₂Se₃ were about a quarter too low, and most other films and charges are unchecked. Cells scatter by about 20%, and barriers over 2.8 eV are usually too high, as lower chains are missed."], "members": [{"member": "Zr", "note": "r²SCAN's cells give 4.81 and 3.77. Some have doubts on their state or path.", "r²SCAN": 4.29, "r²SCAN+rVV10": 4.29, "PBEsol": 4.13, "HSE06": 4.37, "DD-PBE0": 4.52}, {"member": "Hf", "note": "r²SCAN's cells give 5.63 and 5.68. Some have doubts on their state or path.", "r²SCAN": 5.66, "r²SCAN+rVV10": 5.64, "PBEsol": 5.23, "HSE06": 5.64, "DD-PBE0": 5.77}, {"member": "Ta", "note": "r²SCAN's cells give 6.57 and 7.16. Some have doubts on their state or path.", "r²SCAN": 6.86, "r²SCAN+rVV10": 6.86, "PBEsol": 6.5, "HSE06": 6.89, "DD-PBE0": 7.07}], "agreement": {"margin": 0.15, "all methods": {"on_each_member's_sign": {"agree": 3, "disagree": 0}, "on_each_pair's_order": {"agree": 3, "disagree": 0}}, "r²SCAN+rVV10 against r²SCAN": {"on_each_member's_sign": {"agree": 3, "disagree": 0}, "on_each_pair's_order": {"agree": 3, "disagree": 0}, "mean_difference": -0.00667, "mean_absolute_difference_as_percent_of_the_mean_size": 0.1, "mean_absolute_difference_in_changes_between_members_as_percent_of_their_mean_size": 0.8}, "PBEsol against r²SCAN": {"on_each_member's_sign": {"agree": 3, "disagree": 0}, "on_each_pair's_order": {"agree": 3, "disagree": 0}, "mean_difference": -0.317, "mean_absolute_difference_as_percent_of_the_mean_size": 5.7, "mean_absolute_difference_in_changes_between_members_as_percent_of_their_mean_size": 10.5}, "HSE06 against r²SCAN": {"on_each_member's_sign": {"agree": 3, "disagree": 0}, "on_each_pair's_order": {"agree": 3, "disagree": 0}, "mean_difference": 0.03, "mean_absolute_difference_as_percent_of_the_mean_size": 0.8, "mean_absolute_difference_in_changes_between_members_as_percent_of_their_mean_size": 3.9}, "DD-PBE0 against r²SCAN": {"on_each_member's_sign": {"agree": 3, "disagree": 0}, "on_each_pair's_order": {"agree": 3, "disagree": 0}, "mean_difference": 0.183, "mean_absolute_difference_as_percent_of_the_mean_size": 3.3, "mean_absolute_difference_in_changes_between_members_as_percent_of_their_mean_size": 4.7}}}]}